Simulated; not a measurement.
{"formula": "Ho3CrB7", "space_group": "Cmcm", "property": "orbital make-up of the electronic states", "method": {"name": "r²SCAN, with Löwdin's projections of the states", "program": "our DFT code", "known_error": "In our tests on 61 crystals, our DFT code and VASP agreed within 0.05 eV on a centre and 1 point on a share nine times in ten, but another choice of orbitals often changes a share by 10 to 60% of itself, and typically moves a centre by 0.1 eV, or by 0.3 for an early metal's d and 0.7 for a metal's p."}, "notes": ["Our DFT code projects the states on free atoms' orbitals, made orthogonal by Löwdin's method, and our own script averages over energy, so counts and shares are approximate.", "A shell's centre is the mean energy of the middle 80% of its filled states, over all its element's atoms, and its marks are the means around their 10% and 90% points. Its count includes its share of the bonds, so a formally empty shell has one too.", "Energies are from the Fermi level, and states are counted down to −17 eV. A shell may have gaps between its marks, so its centre is a mean and needn't be a level. Weight in a distant band can pull a mark far out, and the centre too.", "Densities of states are of both spins, and are converged to about 5%, except beside narrow peaks and in dips. Those at the Fermi level are averaged over about 0.1 eV, so beside a steep edge they take in its tail.", "The rest of the states lies in shells that aren't named, such as most elements' outer s, or in no orbital, as between the atoms. Most metals' empty p shells aren't projected on, so their neighbours' counts and shares take in part of that weight.", "The d shell of Ho is wide enough to take in part of the neighbours' states, so its weight in the filled states and at the Fermi level can be too high.", "The remaining notes are on the crystal's structure and ground state.", "Ho is calculated as trivalent, with its 4f electrons held in the core, so their moment and levels are left out. Its PAW file is pslibrary's, regenerated with an added f projector that was set by agreement with VASP.", "r²SCAN can give a metal moments that are too large, or that the real one lacks, and can choose the wrong order."], "structure": {"cell": {"a": 3.434, "b": 15.709, "c": 9.306}, "sites": [["Ho", "4c", 0, 0.2425, 0.25], ["Ho", "8f", 0, 0.1056, 0.5599], ["Cr", "4c", 0, 0.0532, 0.25], ["B", "4c", 0, 0.4581, 0.25], ["B", "8f", 0, 0.2731, 0.5329], ["B", "8f", 0, 0.3691, 0.651], ["B", "8f", 0, 0.4792, 0.5961]], "relaxed_in": "r²SCAN", "starting_structure": "a measured one from the Crystallography Open Database"}, "values": {"filled_shells": {"Ho 5d": {"electrons_per_atom": 2.1, "centre_eV": -3.1, "lower_mark_eV": -8.5, "upper_mark_eV": -0.5}, "Cr 3d": {"electrons_per_atom": 4.9, "centre_eV": -2.17, "lower_mark_eV": -6.0, "upper_mark_eV": -0.7}, "B 2p": {"electrons_per_atom": 2.5, "centre_eV": -3.59, "lower_mark_eV": -8.1, "upper_mark_eV": -1.2}}, "states_at_the_fermi_level_per_eV_per_atom": 0.18, "mean_states_per_eV_per_atom_in_ranges_from_the_fermi_level": {"−1.5 to 0 eV": 0.38, "−0.3 to 0 eV": 0.23, "0 to 0.3 eV": 0.19, "0 to 1.5 eV": 0.21}, "shares_at_the_fermi_level_percent": {"Ho 5d": 47, "B 2p": 28, "Cr 3d": 20, "the rest": 5}, "states_at_the_fermi_level_per_eV_per_atom_of_its_element": {"Ho 5d": 0.31, "Cr 3d": 0.4, "B 2p": 0.08}}, "ground_state": {"method": "r²SCAN", "program": "our DFT code", "energy_above_hull_meV_per_atom": 0, "magnetic_order_without_4f_moments": "antiferromagnetic"}, "notes_on_the_results": {"notes": ["Within 1.5 eV of the Fermi level the density of states, per eV and atom and averaged over about 0.1 eV, is highest (0.59) at the lower end of that range. Within 1.5 eV of the Fermi level it is lowest (0.11) at +0.40 eV."]}, "run_times": {"this_property": ["Our DFT code, r²SCAN single point with density of states (44 atoms, 120 k-points, 665-point k-mesh for the density of states, spin-polarised): 6.1 min on 16 vCPUs (AMD EPYC)."]}}